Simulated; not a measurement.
{"formula": "Mo2C", "space_group": "R-3m", "property": "optical response and colour of a metal", "method": {"name": "r²SCAN", "program": "dft", "known_error": "In our tests on 21 metals, its reflectance near 633 nm missed the measured one by 4 percentage points in the median, but by 19 to 28 in copper, TiN and AuAl₂, and in an earlier test by 38 in VN."}, "notes": ["The spectrum is that of independent particles, without local fields or spin–orbit coupling. The free electrons' damping isn't calculated, but taken as 0.1 eV. The transitions between bands are smeared by 0.1 eV, and their lifetimes, which would smooth peaks and dips, are left out.", "A reflectance is a flat surface's at normal incidence, and the colour is that of its mirror reflection in daylight. They and ε are means over polarisations. The film is free-standing and has that mean ε, and the sunlight is AM1.5G. The sphere is far smaller than the wavelength, and a value for a range is a mean over photon energy. The dip is the lowest clear local minimum from 390 to 750 nm, and its place is only rough.", "The lowest plasmon is taken as the first energy at which ε₁ rises through zero with an ε₂ under 2, or under 5 if that zero is sharp."], "values": {"unscreened_plasma_energy_of_free_electrons_eV": 6.12, "least_unscreened_plasma_energy_over_polarisations_eV": 5.38, "polarisation_of_plasmon_and_onset": "across c", "lowest_plasmon_eV": null, "interband_onset_eV": null, "reflectance_percent": {"450 nm": 50, "550 nm": 45, "633 nm": 52, "650 nm": 55}, "permittivity_at_633_nm": {"ε1": -0.28, "ε2": 17}, "dip_in_reflectance": {"wavelength_nm": 550, "reflectance_percent": 45}, "interband_ε2": {"0.5 eV": 40, "0.75 eV": 32, "1 eV": 28, "1.25 eV": 24, "1.5 eV": 29, "2 eV": 16, "3 eV": 22, "5 eV": 14}, "plasmonic_quality_−ε1/ε2_at_633_nm": 0.02, "colour_CIELAB": {"L*": 74, "a*": 4, "b*": -3, "C*": 5}, "sunlight_absorbed_by_an_opaque_piece_percent": 41, "daylight_through_a_10_nm_film_percent": 26, "width_of_hyperbolic_range_eV": 0.0, "absorption_of_a_small_sphere_in_water_um2_per_um3": {"400 to 700 nm": 11, "700 to 1350 nm": 4.8}, "mean_interband_ε2_from_800_to_2500_nm": 29}, "structure": {"cell": {"a": 2.979, "c": 14.483}, "sites": [["Mo", "6c", 0, 0, 0.2484], ["C", "3a", 0, 0, 0]], "relaxed_in": "r²SCAN", "starting_structure": "a calculated one from the Alexandria database"}, "ground_state": {"method": "r²SCAN", "program": "dft", "energy_above_hull_meV_per_atom": 69, "magnetic_order": "none"}, "notes_on_the_results": {"notes": ["The free electrons' plasma energy is 6.12 eV (6.5 across c and 5.4 along c). The plasmon is given for light polarised across c, where the crystal conducts best. That polarisation's ε₁ first rises through zero at 1.33 eV, but with an ε₂ of 21 that is too damped to count as a plasmon. That polarisation has no plasmon up to 24 eV.", "Up to 8 eV, the mean ε₂ of the transitions between bands has a local peak of 27 at 3.6 eV. For light polarised across c, the ε₂ of the transitions between bands is already over 1 at 0.3 eV, the lowest energy that is looked at, so no onset is given.", "At 633 nm, by axis, ε is 2.0 + 18i across c and −4.9 + 15i along c. Depending on the polarisation, it reflects 50% across c and 57% along c, a contrast of 7 points.", "Between 0.5 and 5 eV, a small sphere of it in water absorbs with its most prominent peak at 2.07 eV, where its cross-section for each volume is 12 μm² per μm³ and ε is −1.8 + 13i for the polarisation that absorbs most. By 5 eV that cross-section has risen further, to 38. The sphere's plasmon needs ε₁ near −3.5 and a small ε₂.", "From 4.20 eV to 4.62 eV, ε₁ is negative for one polarisation and positive for another, and that is the widest of several such stretches. But to count as hyperbolic it has to be larger in size than ε₂ in both, and no such range is 0.05 eV wide. Within that stretch it comes nearest at 4.33 eV, where ε is −3.4 + 15i across c and 3.2 + 14i along c.", "The remaining notes are on the crystal's structure and ground state.", "The crystal lies 69 meV per atom above another structure of this formula, one from the Materials Project in space group Pbcn."]}, "run_times": {"this_property": ["r²SCAN single point with independent-particle optics (3 atoms, 1,728 k-points, 23 empty bands): 10 min on 4 vCPUs (AMD EPYC)."]}}